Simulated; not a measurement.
{"formula": "SrCa3Au2", "space_group": "C2/m", "property": "Bader charges", "method": {"name": "r²SCAN, with Bader's analysis of the density", "program": "our DFT code", "known_error": "In our tests on over 100 crystals, our DFT code's and VASP's mean charges of an element differed by 0.01 e in the median, and by about 0.3 e at most, in perchlorates, where our DFT code's match a calculation with all the electrons."}, "notes": ["Sites are numbered by element in the order of the structure's list, and are given only where an element's atoms differ by 0.05 e or more.", "A Bader charge is not an oxidation state: in a salt it's usually smaller, and in an alloy it also counts how the atoms share the space.", "Our own script averages the atoms' charges, and gives any maximum of the density on a bond between two like atoms of a non-metal or metalloid to those atoms.", "Electrons between the atoms, as in an electride, count as an atom's unless the density has a maximum there.", "The values leave out spin–orbit coupling."], "caution": "The crystal's structure or ground state is in some doubt; see the notes after the results.", "values": {"mean_charges_e": {"Sr": 1.31, "Ca": 1.06, "Au": -2.25}, "charges_of_unlike_sites_e": {"Ca1": 0.84, "Ca2": 1.13, "Ca3": 1.22, "Au1": -2.6, "Au2": -1.9}, "mean_basin_volumes_Å3": {"Sr": 22.4, "Ca": 22.4, "Au": 51.1}}, "structure": {"cell": {"a": 18.721, "b": 4.113, "c": 10.46, "beta": 107.73}, "sites": [["Sr", "4i", 0.1117, 0, 0.1345], ["Ca", "4i", 0.0358, 0, 0.6804], ["Ca", "4i", 0.3136, 0, 0.1309], ["Ca", "4i", 0.3341, 0, 0.5032], ["Au", "4i", 0.2417, 0, 0.7135], ["Au", "4i", 0.4722, 0, 0.1167]], "relaxed_in": "r²SCAN", "starting_structure": "a calculated one from the Alexandria database"}, "ground_state": {"method": "r²SCAN", "program": "our DFT code", "energy_above_hull_meV_per_atom": 57, "magnetic_order": "none"}, "notes_on_the_results": {"notes": ["The remaining notes are on the crystal's structure and ground state.", "The crystal's relaxation moved far from the starting structure.", "Another structure of this formula, one built by analogy with a form of SrCa₃Cd₂, in space group Pmc2_1, lies 46 meV per atom below the crystal."]}, "run_times": {"this_property": ["Our DFT code, r²SCAN single point with Bader charges (12 atoms, 240 k-points): 13 s on 16 vCPUs (AMD EPYC)."]}}